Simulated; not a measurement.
{"formula": "CaAu5Al2", "space_group": "Immm", "property": "Mössbauer parameters", "of": {"nucleus": "197Au"}, "method": {"name": "r²SCAN", "program": "dft", "known_error": "Those of linear gold(I) were 11 to 38% too small, and those of square-planar gold(III) up to 1.9 mm/s off, most of all where the measured one is near zero."}, "notes": ["Spin–orbit coupling is left out, which can move the gradients at and beside Au. In our tests it moved some heavy elements' by next to nothing, and Bi's in Bi₂Se₃ by over half.", "Where the asymmetry is near 1, the signs and Vzz's axis say little.", "The line was fitted to shifts from −1.47 to +2.45 mm/s, so one outside that range may be further off."], "values": {"sites": {"Au1": {"isomer_shift_mm_per_s": null, "quadrupole_splitting_mm_per_s": -1.47, "Vzz_1e21_V_per_m2": -12.4, "asymmetry": 0.86, "Vzz_axis": "along c (towards a neighbouring Al)"}, "Au2": {"isomer_shift_mm_per_s": null, "quadrupole_splitting_mm_per_s": -1.21, "Vzz_1e21_V_per_m2": -11.3, "asymmetry": 0.2, "Vzz_axis": "at 17° to its shortest bond (to Al)"}}}, "structure": {"cell": {"a": 4.111, "b": 6.901, "c": 11.083}, "sites": [["Ca", "2a", 0, 0, 0], ["Au", "2d", 0.5, 0, 0.5], ["Au", "8l", 0, 0.211, 0.3642], ["Al", "4j", 0.5, 0, 0.2665]], "relaxed_in": "r²SCAN", "starting_structure": "a calculated one from the Alexandria database"}, "ground_state": {"method": "r²SCAN", "program": "dft", "energy_above_hull_meV_per_atom": 86, "magnetic_order": "none"}, "notes_on_the_results": {"notes": ["The parameters are for atoms at rest. Velocities are for the γ ray of 77.3 keV. The splitting has the sign of eQVzz, for the ground level's tabulated quadrupole moment Q of +547 mb (Stone, IAEA, INDC(NDS)-0833, 2021). A site's number counts its element's sites in the structure's order.", "At Au1 the isomer shift comes out as +2.34 mm/s.", "At Au2 the isomer shift comes out as +4.01 mm/s.", "By Löwdin's projections in the DFT code, Au1's d orbitals hold 9.70 electrons, and dxy + dx²−y² − (dxz + dyz)/2 − dz² is +0.08, with z along the axis of Vzz; Au2's d orbitals hold 9.68 electrons, and dxy + dx²−y² − (dxz + dyz)/2 − dz² is +0.04, with z along the axis of Vzz. These counts move charge from anions to cations, so they compare only between sites with like neighbours, and to about 0.03 electron. A positive imbalance makes Vzz more positive, but uneven p orbitals, which aren't counted, often outweigh it.", "The isomer shift is against a source in Pt, from the density at the nucleus by a straight line that is fitted to the measured shifts of 12 sites. It misses those by nearly a fifth of their range, so the shift isn't given as a value."]}, "run_times": {"this_property": ["r²SCAN single point with electric field gradients (8 atoms, 2,560 k-points): 3.6 min on 4 vCPUs (Intel Xeon).", "r²SCAN single point with electric field gradients on a coarser k-mesh as a check (8 atoms, 1,296 k-points): 41 s on 4 vCPUs (Intel Xeon).", "r²SCAN single point (8 atoms, 576 k-points): 22 s on 4 vCPUs (AMD EPYC).", "Together these used 19 vCPU-minutes."]}}